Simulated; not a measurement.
{"formula": "FeSeS", "space_group": "P2_1/c", "property": "elastic stiffness", "method": {"name": "r²SCAN, from the stresses under strains of about 1% with the atoms relaxed, at 0 K", "program": "dft", "known_error": "In our tests of r²SCAN on semiconductors and insulators without moments, the bulk modulus was typically 6% from the measured one (167 crystals), and the shear modulus 4%, mostly too high (57)."}, "notes": ["The constants are the independent ones, in Voigt's notation, with x along a and y in the plane of a and b.", "The first three moduli are a polycrystal's, as Hill's means of Reuss's and Voigt's bounds, and they give the sound speeds and the Debye temperature. The hydrostatic bulk modulus is a single crystal's, in the limit of zero pressure. The minimum conductivity is Cahill's estimate of what vibrations alone would carry in the same solid fully disordered, at high temperature, and isn't the crystal's.", "An elastically stable crystal can still have unstable vibrations."], "structure": {"cell": {"a": 5.785, "b": 5.581, "c": 5.777, "beta": 105.93}, "sites": [["Fe", "4e", 0.2378, 0.0094, 0.2445], ["Se", "4e", 0.3505, 0.627, 0.148], ["S", "4e", 0.1416, 0.1267, 0.856]], "relaxed_in": "r²SCAN", "starting_structure": "a calculated one from the Alexandria database"}, "values": {"bulk_modulus_GPa": 138, "shear_modulus_GPa": 116, "young_modulus_GPa": 272, "poisson_ratio": 0.17, "elastically_stable": true, "elastic_constants_GPa": {"C11": 305, "C12": 40.3, "C13": 58.8, "C22": 355, "C23": 38.6, "C33": 309, "C44": 104, "C55": 96.1, "C66": 115, "C15": 7.9, "C25": 0.0, "C35": -10.1, "C46": -18.3}, "density_g_per_cm3": 6.18, "hydrostatic_bulk_modulus_GPa": 138, "bulk_modulus_bounds_GPa": [138, 138], "shear_modulus_bounds_GPa": [114, 119], "universal_anisotropy_index": 0.21, "bulk_over_shear_modulus": 1.19, "young_moduli_along_x_y_z_GPa": [290, 346, 293], "linear_compressibilities_along_x_y_z_per_TPa": [2.5, 2.27, 2.48], "longitudinal_sound_speed_km_per_s": 6.89, "transverse_sound_speed_km_per_s": 4.33, "mean_sound_speed_km_per_s": 4.77, "debye_temperature_K": 577, "minimum_lattice_thermal_conductivity_W_per_m_K": 1.4}, "ground_state": {"method": "r²SCAN", "program": "dft", "energy_above_hull_meV_per_atom": 27, "magnetic_order": "none"}, "notes_on_the_results": {"notes": ["The remaining notes are on the crystal's structure and ground state.", "At its size, the gap in r²SCAN is typically 20 to 40% too narrow, by our tests, and can be under half the real one."]}, "run_times": {"this_property": ["r²SCAN relaxation in a fixed cell for the elastic constants, 8 runs (12 atoms, 120 k-points): from 11 s to 17 s (both of those: 4 steps) on 16 vCPUs (AMD EPYC), summing to 1.9 min."]}}